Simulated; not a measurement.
{"formula": "ScNi2Si3", "space_group": "I4/mmm", "property": "magnetocrystalline anisotropy and orbital moments", "method": {"name": "r²SCAN with spin–orbit coupling, in the projected form, by second variation, summed by tetrahedra", "program": "dft", "known_error": "On 20 ferromagnetic metals in our tests, given their measured structures and orders, it had the measured easy direction for 16 and the anisotropy constant within a factor of two for 10, but another order can reverse its sign. r²SCAN has no unique form for spins that can tilt. On 60 random magnets with small cells, in the DFT code but with smearing, older PAW data and coarser k-meshes, the spin–orbit part in its multicollinear form, which we trust less, differed from the projected form's by a median of 21%, and had the other sign for 6. In the projected form, second variation came within 10% of self-consistent runs for 56 of the 58 of those that had both."}, "notes": ["The anisotropy is for 0 K, and includes the dipolar energy. We haven't tested the orbital moments against measurements.", "An element's sites are numbered as they come in the structure."], "caution": "The crystal's structure or ground state is in some doubt; see the notes after the results.", "values": {"anisotropy_constant_MJ_per_m3": 0.039, "anisotropy_energy_meV_per_magnetic_atom": 0.021, "easy_axis": "c", "direction_is_clear_of_the_k_point_error": true, "spin_magnetisation_T": 0.05, "orbital_moments_μB": {"spins along c": {"Sc": 0.003, "Ni1": 0.03}, "spins along a": {"Sc": 0.001, "Ni1": 0.011}}}, "structure": {"cell": {"a": 3.774, "c": 23.645}, "sites": [["Sc", "4e", 0, 0, 0.1499], ["Ni", "4d", 0, 0.5, 0.25], ["Ni", "4e", 0, 0, 0.4005], ["Si", "4e", 0, 0, 0.3061], ["Si", "8g", 0, 0.5, 0.05]], "relaxed_in": "r²SCAN", "starting_structure": "a calculated one from the Materials Project"}, "ground_state": {"method": "r²SCAN", "program": "dft", "energy_above_hull_meV_per_atom": 12, "magnetic_order": "ferromagnetic", "kind_of_order_is_decided_in_this_method": false}, "notes_on_the_results": {"notes": ["Spin–orbit coupling is added to the collinear state by second variation. In r²SCAN the spin moments within atomic spheres are Ni1 0.36 μB.", "The easy axis is c. Spins at right angles to it, along a, cost 0.0207 meV per magnetic atom more, so K = 0.0394 MJ/m³, to within about 0.0029 from the k-points and how they are summed.", "In meV per magnetic atom, the energy along a less that along c is made of +0.0207 from spin–orbit coupling in second variation with smearing, +0.0015 from removing the smearing and −0.0016 from the dipolar fields between the atoms (without a sample's shape). Half the change in each element's spin–orbit energy is Sc +0.0004, Ni +0.0198, Si +0.0003. That splits what two elements cause together equally between them, and would add up to the first part if second order were exact.", "Orbital moments are means over a site's atoms, projected on orthogonalised (Löwdin) atomic orbitals, in second variation, and positive where parallel to the atom's spin.", "The anisotropy field 2|K|/M would be 1.89 T and the hardness 4.26, but no field, magnetic hardness or energy product is given as a value where μ₀M is under 0.2 T.", "The dipolar part is summed over the spin density of the run without spin–orbit coupling. It leaves out each atom's field on itself, taking an atom to be all the points that lie nearest to it. With touching spheres as the atoms, it would be −0.0015 meV per magnetic atom, in place of −0.0016.", "In its projected form, r²SCAN sees the spin density only along the direction that is being tested, so a tilt of the spins away from that direction has no exchange field.", "The finest k-mesh has 2,304 points. The directions' energies are summed on it by tetrahedra, which have no smearing but converge more slowly with the k-mesh. The density, the spin and orbital moments and the elements' shares have a Gaussian smearing of 0.1 eV. The PAW data and the cutoff, of 528 eV, are the defaults of the DFT code.", "The remaining notes are on the crystal's structure and ground state.", "The magnetic order is undecided, since the lowest states are too close to rank with confidence. DFT often gives a metal weak moments that the real one lacks, so this one's may not be real."]}, "run_times": {"this_property": ["r²SCAN single point (12 atoms, 288 k-points, spin-polarised): 34 s on 4 vCPUs (Intel Xeon).", "NumPy and SciPy, dipolar sum over the spin density: 10 s on 4 vCPUs (Intel Xeon).", "r²SCAN single point with force-theorem magnetic anisotropy, continued from the converged state (12 atoms, 288 k-points, 2,304-point k-mesh for the non-self-consistent bands, spin-polarised): 4.3 min on 4 vCPUs (Intel Xeon).", "Together these used 20 vCPU-minutes."]}}